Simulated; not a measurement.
{"formula": "Tl3Cr2PaSe6", "space_group": "C2/m", "property": "magnetic ground state among collinear orders", "method": {"name": "r²SCAN+rVV10", "program": "dft", "known_error": "On compounds of Ce, Yb and the actinides in our tests, it told rightly whether a magnet has a net moment or is an antiferromagnet in 29 of 41, and gave moments to 30 of 43 that have no magnetic order. Its competing phases and elements may have used any of our builds. Put on one zero, their energies agreed within 0.13 meV per atom in nine of ten, but about one magnetic run in fifty ended in another state."}, "notes": ["The moments are spins alone, and a site's is that within a sphere whose radius is about 0.4 of its atom's shortest bond.", "A label such as Tl1 counts that element's sites, in the structure's order.", "The values with spin–orbit coupling rest on a further run, with no atom moved and the spins started along c. All the others leave it out.", "The polarisation is averaged over about 0.1 eV.", "Few compounds of Pa have been made, so a missing competing phase is likelier than usual.", "A partly filled 5f shell has several states in r²SCAN, and a calculation can end in one that is up to 0.1 eV per atom above the lowest, with another gap and another ranking of the magnetic orders.", "The moments on protactinium are the spins alone, without the orbital moment, which opposes the spin and is usually as large or larger. The real moments on protactinium, and their order, may be quite different, or they may vanish.", "The fillings of the 5f orbitals in these states weren't compared, so some of the difference between them may not be a coupling of the spins.", "Without a U, r²SCAN+rVV10 can turn an insulating sulfide or selenide with moments into a metal, as r²SCAN did GaV₄S₈ in our tests, though most such metals had no gap in HSE06 either.", "r²SCAN+rVV10 can give a metal moments that are too large, or that the real one lacks, and can choose the wrong order.", "r²SCAN puts the magnetic metals Cr, Fe and Co too low in energy beside many of their compounds, so this crystal's energy above the hull may be too high."], "caution": "Some of these results are doubtful; see the notes after them.", "structure": {"cell": {"a": 6.687, "b": 11.553, "c": 8.206, "beta": 105.9}, "sites": [["Tl", "2a", 0, 0, 0], ["Tl", "4g", 0, 0.3379, 0], ["Cr", "4h", 0, 0.1666, 0.5], ["Pa", "2d", 0, 0.5, 0.5], ["Se", "4i", 0.2105, 0, 0.6888], ["Se", "8j", 0.2389, 0.3236, 0.6917]], "relaxed_in": "r²SCAN+rVV10", "starting_structure": "a calculated one from the Alexandria database"}, "values": {"magnetic_order": "ferromagnetic", "kind_of_order_is_decided_in_this_method": true, "net_moment_μB_per_formula_unit": 8.0, "magnetisation_T": 0.31, "site_moments_μB": {"Tl1": 0.04, "Tl2": 0.04, "Cr": 3.39, "Pa": 0.54, "Se1": -0.08, "Se2": -0.07}, "spin_polarisation_at_fermi_level_percent": 100, "whole_band_gap_of_the_insulating_spin_eV": 1.23, "with_spin_orbit": {"sizes_of_spin_moments_μB": {"Cr": 3.38, "Pa": 0.41}, "net_spin_moment_μB_per_formula_unit": 7.87}, "without_it_on_the_same_k_points": {"sizes_of_spin_moments_μB": {"Cr": 3.39, "Pa": 0.55}, "net_spin_moment_μB_per_formula_unit": 8.0}, "list_of_orders": [{"order": "parallel spins", "energy_meV_per_magnetic_atom": 0}, {"order": "spins opposed in none of the Cr–Pa pairs at 3.86 Å, none of the Cr–Cr pairs at 3.86 Å and half at 8.19 Å", "energy_meV_per_magnetic_atom": 15.9}, {"order": "spins opposed in none of the Cr–Pa pairs at 3.86 Å, none of the Cr–Cr pairs at 3.86 Å and all at 8.19 Å", "energy_meV_per_magnetic_atom": 31}]}, "ground_state": {"method": "r²SCAN+rVV10", "program": "dft", "energy_above_hull_meV_per_atom": 21}, "notes_on_the_results": {"notes": ["By their coarse meshes of k-points, the list's energies can be several meV off.", "This is the lowest state found from 17 collinear starts. The list's distances and energies, per Cr or Pa atom, are from rougher runs with fewer k-points, on the structure relaxed from parallel spins. With the two compared states relaxed and with the full k-points, the best other state of short period (spins opposed in none of the Cr–Pa pairs at 3.86 Å, none of Cr–Cr at 3.86 Å and all at 8.19 Å) lies 31 meV per Cr or Pa atom higher. An order that turns over less often, as with two layers up and two down, or unevenly, as with one spin in four, lies closer to parallel spins, at +14.8 meV per Cr or Pa atom with the full k-points, but isn't counted as the best other state. The list leaves out further states, from +54 up.", "It is a half-metal, with its gap in the minority spin. r²SCAN puts the filled 5f levels of protactinium too high and the empty ones too low, which can close a gap, and then makes its magnetic order and spin polarisation unreliable."]}}